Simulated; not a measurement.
{"formula": "Li4CrHf3S8", "space_group": "R-3m", "property": "magnetic ground state among collinear orders", "method": {"name": "r²SCAN", "program": "dft", "known_error": "On metals of V to Ni other than oxides and halides in our tests, it told rightly whether a magnet has a net moment or is an antiferromagnet in 82 of 96, made strong magnets' net moments 14% too large on average, and gave moments to 13 of 22 that have no magnetic order. Its competing phases and elements may have used any of our builds. Put on one zero, their energies agreed within 0.13 meV per atom in nine of ten, but about one magnetic run in fifty ended in another state."}, "notes": ["The moments are spins alone, and a site's is that within a sphere whose radius is about 0.4 of its atom's shortest bond.", "The values with spin–orbit coupling rest on a further run, with no atom moved and the spins started along c. All the others leave it out.", "The polarisation is averaged over about 0.1 eV.", "Moments that are too large can reverse the polarisation's sign, as they do in iron.", "In our tests r²SCAN made most magnetic metals' net moments too large, a few by over half. A weak moment can be several times too large, and even a large one may not be real.", "Without a U, r²SCAN can turn an insulating sulfide or selenide with moments into a metal, as r²SCAN did GaV₄S₈ in our tests, though most such metals had no gap in HSE06 either.", "r²SCAN puts the magnetic metals Cr, Fe and Co too low in energy beside many of their compounds, so this crystal's energy above the hull may be too high."], "caution": "Some of these results are doubtful; see the notes after them.", "structure": {"cell": {"a": 7.216, "c": 18.428}, "sites": [["Li", "3a", 0, 0, 0], ["Li", "9e", 0.5, 0, 0], ["Cr", "3b", 0, 0, 0.5], ["Hf", "9d", 0.5, 0, 0.5], ["S", "6c", 0, 0, 0.2486], ["S", "18h", 0.166, 0.834, 0.5805]], "relaxed_in": "r²SCAN", "starting_structure": "a calculated one from the Alexandria database"}, "values": {"magnetic_order": "ferromagnetic", "kind_of_order_is_decided_in_this_method": false, "net_moment_μB_per_formula_unit": 3.61, "magnetisation_T": 0.15, "site_moments_μB": {"Cr": 3.36, "Hf": -0.03}, "spin_polarisation_at_fermi_level_percent": 31, "with_spin_orbit": {"sizes_of_spin_moments_μB": {"Cr": 3.37}, "net_spin_moment_μB_per_formula_unit": 3.78}, "without_it_on_the_same_k_points": {"sizes_of_spin_moments_μB": {"Cr": 3.37}, "net_spin_moment_μB_per_formula_unit": 3.78}, "list_of_orders_from_another_structure_or_filling": [{"order": "parallel spins", "energy_meV_per_magnetic_atom": 0}, {"order": "spins opposed in none of the Cr–Cr pairs at 7.22 Å and all at 7.42 Å", "energy_meV_per_magnetic_atom": 10.7}, {"order": "spins opposed in 1/3 of the Cr–Cr pairs at 7.22 Å and 1/6 at 7.42 Å", "energy_meV_per_magnetic_atom": 20}, {"order": "spins opposed in 2/3 of the Cr–Cr pairs at 7.22 Å and 1/3 at 7.42 Å", "energy_meV_per_magnetic_atom": 45}]}, "ground_state": {"method": "r²SCAN", "program": "dft", "energy_above_hull_meV_per_atom": 51}, "notes_on_the_results": {"notes": ["By their coarse meshes of k-points, the list's energies can be several meV off.", "The runs in the list of orders had another structure, spin state or filling of the orbitals than the ground state, so their energies don't measure the coupling of its spins.", "The magnetic order is undecided, since the lowest states are too close to rank with confidence. One of them has opposed spins and no net moment, and the values are for another.", "This is the lowest state found from seven collinear starts. The list's distances and energies, per Cr, are from rougher runs with fewer k-points, on the structure to which parallel spins first relaxed. With the two compared states relaxed and with the full k-points, the best other state (spins opposed in 1/3 of the pairs at 7.22 Å and 1/6 at 7.42 Å) lies 2.5 meV per Cr higher. The list leaves out further states, from +51 up.", "Parallel spins gain 24 meV per Cr on leaving the crystal's symmetry, under which the electrons share a degenerate level's orbitals equally. That comes from filling some of those orbitals rather than others, together with the distortion, and mostly from the filling if the atoms hardly move.", "A distortion to a lower symmetry strains the crystal by up to 0.6% and shifts atoms by up to 0.07 Å, which is averaged out in the structure that is given. Before that averaging, Cr has 6 S (2 at 2.46 and 4 at 2.60 Å)."]}}